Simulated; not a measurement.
{"formula": "Cu2CdGeS4", "space_group": "Pmn2_1", "property": "point defect", "of": {"defect": "Cu vacancy"}, "method": {"name": "r²SCAN supercell at one k-point, searched from several starting structures in PBEsol, corrected for its size, and set against HSE06's band edges", "program": "VASP 6.6.1, with our DFT code for the band edges and the permittivity, and pydefect 0.10.1 for the correction", "known_error": "This sort of defect wasn't checked systematically, but donors' levels deeper than 0.1 eV were 0.4 eV from measured ones on average, and anion vacancies' 0.6 eV; formation energies were 0.5 eV off for Schottky and Frenkel pairs, nearly all in halides, and a like calculation of neutral oxygen vacancies was 0.8 eV off."}, "notes": ["Charges from +1 to −1 were calculated, in a supercell of 64 atoms whose images lie 11.9 Å apart. There, at one mean-value k-point, away from Γ, VASP relaxed six defect structures with PBEsol, and then, with r²SCAN, the best at each charge that the defect held. A relaxation stops, often at its first step in the second functional, once it is predicted to gain under 4 meV more in the first or 8 meV in the second, and that gain is counted. One that runs out of steps may have up to 50 meV left. The size correction (after Kumagai and Oba) uses a static permittivity of 9.8 to 10.7 by axis.", "The remaining notes are on the crystal's structure and ground state.", "r²SCAN puts Cu's and Ag's filled d levels too high, so such a compound's gap is typically 0.6 to 1.1 eV too narrow, and can close."], "structure": {"cell": {"a": 7.698, "b": 6.536, "c": 6.293}, "sites": [["Cu", "4b", 0.2494, 0.172, 0], ["Cd", "2a", 0, 0.3423, 0.498], ["Ge", "2a", 0, 0.6776, 0.9958], ["S", "2a", 0, 0.3451, 0.9027], ["S", "2a", 0, 0.7047, 0.3523], ["S", "4b", 0.2304, 0.8449, 0.863]], "relaxed_in": "r²SCAN", "starting_structure": "a measured one from the Crystallography Open Database"}, "values": {"host_band_gap_eV": 1.67, "stable_charges": [0, -1], "transition_levels": [{"charges": "0/-1", "above_valence_band_eV": 0.09, "below_conduction_band_eV": 1.59, "kind": "shallow acceptor"}], "formation_energy_with_fermi_level_at_valence_band_top_eV": {"0": 0.89, "-1": 0.98}, "formation_energy_with_fermi_level_in_mid_gap_eV": 0.14, "growth_for_these_energies": {"favours_the_defect": "most", "chemical_potentials_from_elements_at_0_K_eV": {"Cu": -0.42}, "in_equilibrium_with": ["solid CdS from the Materials Project", "solid Cd₂GeS₄ (structure by analogy)", "solid Cu₅Ge₂S₇ (structure by analogy)"]}, "opposite_growth": {"chemical_potentials_from_elements_at_0_K_eV": {"Cu": -0.12}, "in_equilibrium_with": ["elemental Ge", "solid CdS from the Materials Project", "solid Cu₅Ge₂S₇ (structure by analogy)"], "adds_to_formation_energy_eV": 0.3}}, "ground_state": {"method": "r²SCAN", "program": "our DFT code", "energy_above_hull_meV_per_atom": 0, "magnetic_order": "none"}, "notes_on_the_results": {"notes": ["Aligned by the mean electrostatic potential, HSE06's valence-band top lies 0.69 eV below r²SCAN's, and its conduction-band bottom 0.16 eV above r²SCAN's, whose gap is 0.83 eV with the supercell's settings. Unless it is said below, a deep level stays put while those edges move, so its depth changes by that edge's shift.", "The level (0/−1) is shallow: no deeper state of its hole was found by a search that began in PBEsol, and a hydrogen-like model with a calculated band mass of 0.68 free-electron masses binds it by roughly 0.087 eV.", "At a charge of −1, its 4 nearest S (at first 2.30 Å away) move about 0.05 Å inwards.", "With the Fermi level less than 0.70 eV below the conduction-band bottom its energy is below zero, so it would form until it had pushed the Fermi level back."]}, "run_times": {"this_property": ["Our DFT code, r²SCAN single point (16 atoms, 36 k-points): 9 s on 4 vCPUs (AMD EPYC).", "Our DFT code, HSE06 single point (16 atoms, 54 k-points): 75 s on 16 vCPUs (AMD EPYC).", "Our DFT code, r²SCAN single point with band energies (16 atoms, 64 k-points, bands at 4 k-points): 14 s on 4 vCPUs (AMD EPYC).", "Our DFT code, r²SCAN DFPT Γ-point phonons, permittivity and Born charges with their ground state (16 atoms, 72 k-points, 504-point k-mesh for the density and further k-points of its own for the field's response): 3.0 min on 16 vCPUs (AMD EPYC).", "pydefect, finite-size charge corrections, 5 runs: 2 to 3 s each on 4 vCPUs (Intel Xeon), summing to 13 s.", "Its runs, timed or not, include those on the perfect crystal, and any on an element, but not those behind its hull of competing phases."]}}